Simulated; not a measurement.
{"formula": "C20H14N2", "space_group": "P2_1", "property": "electric field gradients and quadrupole couplings", "method": {"name": "r²SCAN+rVV10", "program": "dft", "known_error": "In our tests on 74 crystals, 83 quadrupole couplings of various elements lay typically 10% from the measured ones, and within 25% four times in five, though small ones can be far off."}, "notes": ["The gradients are for atoms at rest. Vzz is the tensor's principal value of largest size. A coupling is the size of eQVzz/h, for the isotope's tabulated quadrupole moment Q (Stone, IAEA, INDC(NDS)-0833, 2021). A site's number counts its element's sites in the structure's order.", "Our tests had no ²H, and no ¹⁴N in a molecule. Where water or a CH₃, NH₃ or NH₄ group turns, a measured coupling is an average, and can be far smaller.", "The remaining notes are on the crystal's structure and ground state.", "In a crystal of molecules, the gap in r²SCAN+rVV10 was typically 35 to 45% narrower than by G₀W₀ in our tests."], "values": {"sites": {"C1": {"Vzz_1e21_V_per_m2": 2.95, "asymmetry": 0.21}, "C2": {"Vzz_1e21_V_per_m2": 2.93, "asymmetry": 0.2}, "C3": {"Vzz_1e21_V_per_m2": 2.95, "asymmetry": 0.24}, "C4": {"Vzz_1e21_V_per_m2": 3.43, "asymmetry": 0.25}, "C5": {"Vzz_1e21_V_per_m2": 2.94, "asymmetry": 0.29}, "C6": {"Vzz_1e21_V_per_m2": 3.18, "asymmetry": 0.04}, "C7": {"Vzz_1e21_V_per_m2": 3.02, "asymmetry": 0.04}, "C8": {"Vzz_1e21_V_per_m2": 2.35, "asymmetry": 0.1}, "C9": {"Vzz_1e21_V_per_m2": 2.25, "asymmetry": 0.46}, "C10": {"Vzz_1e21_V_per_m2": 2.84, "asymmetry": 0.17}, "C11": {"Vzz_1e21_V_per_m2": 3.73, "asymmetry": 0.08}, "C12": {"Vzz_1e21_V_per_m2": 2.3, "asymmetry": 0.44}, "C13": {"Vzz_1e21_V_per_m2": 2.61, "asymmetry": 0.22}, "C14": {"Vzz_1e21_V_per_m2": 2.56, "asymmetry": 0.47}, "C15": {"Vzz_1e21_V_per_m2": 3.05, "asymmetry": 0.53}, "C16": {"Vzz_1e21_V_per_m2": 2.69, "asymmetry": 0.17}, "C17": {"Vzz_1e21_V_per_m2": 3.75, "asymmetry": 0.06}, "C18": {"Vzz_1e21_V_per_m2": 3.15, "asymmetry": 0.58}, "C19": {"Vzz_1e21_V_per_m2": 2.64, "asymmetry": 0.48}, "C20": {"Vzz_1e21_V_per_m2": 2.95, "asymmetry": 0.12}, "H1": {"Vzz_1e21_V_per_m2": 2.89, "asymmetry": 0.06, "isotope": "2H", "quadrupole_coupling_size_MHz": 0.2, "highest_NQR_line_MHz": 0.153}, "H2": {"Vzz_1e21_V_per_m2": 2.89, "asymmetry": 0.06, "isotope": "2H", "quadrupole_coupling_size_MHz": 0.199, "highest_NQR_line_MHz": 0.153}, "H3": {"Vzz_1e21_V_per_m2": 2.9, "asymmetry": 0.06, "isotope": "2H", "quadrupole_coupling_size_MHz": 0.2, "highest_NQR_line_MHz": 0.153}, "H4": {"Vzz_1e21_V_per_m2": 2.84, "asymmetry": 0.04, "isotope": "2H", "quadrupole_coupling_size_MHz": 0.196, "highest_NQR_line_MHz": 0.149}, "H5": {"Vzz_1e21_V_per_m2": 2.62, "asymmetry": 0.07, "isotope": "2H", "quadrupole_coupling_size_MHz": 0.181, "highest_NQR_line_MHz": 0.139}, "H6": {"Vzz_1e21_V_per_m2": 2.82, "asymmetry": 0.06, "isotope": "2H", "quadrupole_coupling_size_MHz": 0.195, "highest_NQR_line_MHz": 0.149}, "H7": {"Vzz_1e21_V_per_m2": 2.86, "asymmetry": 0.06, "isotope": "2H", "quadrupole_coupling_size_MHz": 0.198, "highest_NQR_line_MHz": 0.151}, "H8": {"Vzz_1e21_V_per_m2": 2.86, "asymmetry": 0.06, "isotope": "2H", "quadrupole_coupling_size_MHz": 0.198, "highest_NQR_line_MHz": 0.151}, "H9": {"Vzz_1e21_V_per_m2": 2.88, "asymmetry": 0.06, "isotope": "2H", "quadrupole_coupling_size_MHz": 0.199, "highest_NQR_line_MHz": 0.152}, "H10": {"Vzz_1e21_V_per_m2": 2.79, "asymmetry": 0.07, "isotope": "2H", "quadrupole_coupling_size_MHz": 0.193, "highest_NQR_line_MHz": 0.148}, "H11": {"Vzz_1e21_V_per_m2": 2.9, "asymmetry": 0.06, "isotope": "2H", "quadrupole_coupling_size_MHz": 0.201, "highest_NQR_line_MHz": 0.153}, "H12": {"Vzz_1e21_V_per_m2": 2.77, "asymmetry": 0.07, "isotope": "2H", "quadrupole_coupling_size_MHz": 0.192, "highest_NQR_line_MHz": 0.147}, "H13": {"Vzz_1e21_V_per_m2": 2.75, "asymmetry": 0.06, "isotope": "2H", "quadrupole_coupling_size_MHz": 0.19, "highest_NQR_line_MHz": 0.145}, "H14": {"Vzz_1e21_V_per_m2": 2.87, "asymmetry": 0.06, "isotope": "2H", "quadrupole_coupling_size_MHz": 0.198, "highest_NQR_line_MHz": 0.152}, "N1": {"Vzz_1e21_V_per_m2": -9.59, "asymmetry": 0.24, "Vzz_axis": "at 58° to its shortest bond (to C)", "isotope": "14N", "quadrupole_coupling_size_MHz": 4.74, "highest_NQR_line_MHz": 3.84}, "N2": {"Vzz_1e21_V_per_m2": -9.54, "asymmetry": 0.24, "Vzz_axis": "at 57° to its shortest bond (to C)", "isotope": "14N", "quadrupole_coupling_size_MHz": 4.71, "highest_NQR_line_MHz": 3.82}}}, "structure": {"cell": {"a": 7.444, "b": 12.154, "c": 7.848, "beta": 105.46}, "sites": [["C", "2a", -0.005, 0, 0.2971], ["C", "2a", 0.0136, 0.0809, 0.583], ["C", "2a", 0.0229, 0.1652, 0.8639], ["C", "2a", 0.0572, 0.6566, 0.3145], ["C", "2a", 0.0729, 0.5715, 0.6001], ["C", "2a", 0.1647, 0.092, 0.9472], ["C", "2a", 0.1584, 0.9403, 0.3722], ["C", "2a", 0.17, 0.0123, 0.6643], ["C", "2a", 0.2335, 0.0136, 0.8535], ["C", "2a", 0.2312, 0.2868, 0.2943], ["C", "2a", 0.2397, 0.3966, 0.2476], ["C", "2a", 0.2486, 0.9471, 0.5504], ["C", "2a", 0.3182, 0.8158, 0.914], ["C", "2a", 0.3512, 0.9266, 0.96], ["C", "2a", 0.3945, 0.2359, 0.3884], ["C", "2a", 0.41, 0.4503, 0.2959], ["C", "2a", 0.4231, 0.7353, 0.0206], ["C", "2a", 0.4269, 0.3793, 0.7871], ["C", "2a", 0.4326, 0.8922, 0.6103], ["C", "2a", 0.4467, 0.2678, 0.8257], ["H", "2a", 0.0286, 0.7252, 0.0582], ["H", "2a", 0.0743, 0.4911, 0.8425], ["H", "2a", 0.1018, 0.241, 0.2599], ["H", "2a", 0.1154, 0.4401, 0.1756], ["H", "2a", 0.1763, 0.7065, 0.3812], ["H", "2a", 0.1965, 0.6207, 0.6554], ["H", "2a", 0.2192, 0.0926, 0.0896], ["H", "2a", 0.2204, 0.89, 0.2889], ["H", "2a", 0.2134, 0.7943, 0.7939], ["H", "2a", 0.3281, 0.4069, 0.6665], ["H", "2a", 0.3612, 0.2086, 0.737], ["H", "2a", 0.3935, 0.1498, 0.4263], ["H", "2a", 0.4052, 0.649, 0.9834], ["H", "2a", 0.4214, 0.5361, 0.2626], ["N", "2a", 0.4412, 0.7868, 0.5632], ["N", "2a", 0.4773, 0.9579, 0.1087]], "relaxed_in": "r²SCAN+rVV10", "starting_structure": "a measured one from the Crystallography Open Database"}, "ground_state": {"method": "r²SCAN+rVV10", "program": "dft", "energy_above_hull_meV_per_atom": 195, "magnetic_order": "none"}, "notes_on_the_results": {"notes": ["By Löwdin's projections, N1's p orbital along the axis of Vzz holds 1.61 electrons, and the two across it 1.15 each on average; N2's p orbital along the axis of Vzz holds 1.62 electrons, and the two across it 1.15 each on average. These counts move charge from anions to cations, so they compare only between sites with like neighbours, and to about 0.03 electron. In our tests such counts followed large changes of a gradient, but not always those of about 10%."]}, "run_times": {"this_property": ["r²SCAN+rVV10 single point with electric field gradients (72 atoms, 63 k-points): 16 s on 16 vCPUs (AMD EPYC).", "r²SCAN+rVV10 single point (72 atoms, 63 k-points): 84 s on 16 vCPUs (Intel Xeon).", "Together these used 27 vCPU-minutes."]}}